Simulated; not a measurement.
{"formula": "CaNbO2N", "space_group": "Pmc2_1", "property": "effective masses", "method": {"name": "r²SCAN without spin–orbit coupling or phonons, as the bare bands' conductivity masses, averaged over each edge's carriers at 300 K", "program": "The DFT code and BoltzTraP2 26.3.1", "known_error": "In our tests against HSE06 with spin–orbit coupling, r²SCAN's mean masses were 8% off for the electrons of 12 semiconductors and 13% off for the holes of nine, which were mostly too light."}, "notes": ["A carrier's mass is the harmonic mean over directions.", "The distance to the next band is the least at one k-point, among the states within 0.1 eV of the edge.", "Coordinates of k are in the reciprocal axes of the conventional cell.", "The remaining notes are on the crystal's structure and ground state.", "The gap in r²SCAN is typically 20 to 30% too narrow, by our tests."], "structure": {"cell": {"a": 7.794, "b": 5.575, "c": 5.719}, "sites": [["Ca", "2a", 0, 0.2376, 0], ["Ca", "2b", 0.5, 0.2525, 0.0872], ["Nb", "4c", 0.2547, 0.2632, 0.5567], ["O", "2a", 0, 0.3345, 0.5433], ["O", "2b", 0.5, 0.1537, 0.4954], ["O", "4c", 0.2035, 0.039, 0.222], ["N", "4c", 0.2965, 0.4602, 0.8126]], "relaxed_in": "r²SCAN", "starting_structure": "a calculated one from the Open Quantum Materials Database"}, "values": {"electron_mass_mₑ": 1.6, "electron_masses_by_direction_mₑ": {"along a": 1.5, "along c": 1.6, "along b": 1.7}, "electron_density_of_states_mass_mₑ": 2.5, "effective_density_of_conduction_states_at_300_K_per_cm3": 1e+20, "conduction_bottom_at": "Γ", "distance_to_the_next_conduction_band_eV": 0.09, "hole_mass_mₑ": 1.1, "hole_masses_by_direction_mₑ": {"along c": 0.4, "along b": 7.4, "along a": 9.2}, "hole_density_of_states_mass_mₑ": 2.7, "effective_density_of_valence_states_at_300_K_per_cm3": 1.1e+20, "valence_top_at": "zone-boundary point k = (0, 0.5, 0)", "distance_to_the_next_valence_band_eV": 0.05}, "ground_state": {"method": "r²SCAN", "program": "dft", "energy_above_hull_meV_per_atom": 2, "magnetic_order": "none"}, "run_times": {"this_property": ["r²SCAN single point with band energies, 6 runs (20 atoms, 36 k-points): from 14 s (bands at 50 k-points) to 33 s (bands at 320 k-points) on 16 vCPUs (AMD EPYC), summing to 2.5 min.", "BoltzTraP2, band interpolation and Boltzmann transport (20 atoms, 5 bands, 800 irreducible k-points): 25 s on 4 vCPUs (AMD EPYC).", "Together these used 42 vCPU-minutes."]}}